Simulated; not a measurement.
{"formula": "La4C2S", "space_group": "R-3m", "property": "one free layer's structure and bands, and the energy to peel it off the crystal", "method": {"name": "r²SCAN+rVV10", "program": "dft", "known_error": "In our tests its exfoliation energies lay within the wide scatter of measurements for three crystals and 35% under the one measurement for a fourth, and of gapless layers only graphene has been compared, whose work function it put 0.3 eV too low."}, "notes": ["The layer's values leave out spin–orbit coupling.", "The layer was relaxed with about 14 Å of vacuum between its images, keeping its symmetry, and wasn't tested for distortions or unstable vibrations. Its cell is converged to about 0.3% by its stress, with any steps made between relaxations in fixed cells.", "The space group and the ground state are the bulk crystal's, as are the sizes of the errors in the later notes, though their warnings about the method hold for the layer too."], "caution": "Some of these results are doubtful; see the notes after them.", "values": {"exfoliation_energy_meV_per_Å2": 61.9, "exfoliation_energy_meV_per_atom": 116, "exfoliation_energy_from_a_better_stacking_meV_per_Å2": 64.6, "layer_band_gap_eV": 0.0, "layer_states_at_fermi_level_per_eV_per_atom": 0.48, "layer_work_function_eV": 3.47, "layer_magnetic_order": "none", "layer_thickness_between_outermost_nuclei_Å": 9.54, "layer_strain_when_freed_percent": 0.2, "layer_spacing_in_the_crystal_Å": 13.79, "shortest_contact_between_layers_Å": 4.73}, "structure": {"free_layer": {"layer_group_in_its_standard_setting": "p-3m1", "cell": {"a": 3.891, "b": 3.891, "gamma": 120.0}, "columns": ["element", "x", "y", "height_Å"], "atoms": [["La", 0.0, 0.0, -4.769], ["La", 0.3333, 0.6667, -1.867], ["La", 0.6667, 0.3333, 1.867], ["La", 0.0, 0.0, 4.769], ["C", 0.6667, 0.3333, -3.549], ["C", 0.3333, 0.6667, 3.549], ["S", 0.0, 0.0, 0.0]], "relaxed_in": "r²SCAN+rVV10"}, "bulk_crystal": {"cell": {"a": 3.885, "c": 41.372}, "sites": [["La", "6c", 0, 0, 0.1164], ["La", "6c", 0, 0, 0.2874], ["C", "6c", 0, 0, 0.4185], ["S", "3a", 0, 0, 0]], "relaxed_in": "r²SCAN+rVV10", "starting_structure": "a calculated one from the Alexandria database"}}, "ground_state": {"method": "r²SCAN+rVV10", "program": "dft", "energy_above_hull_meV_per_atom": 34, "magnetic_order": "none"}, "notes_on_the_results": {"notes": ["Those differ slightly, which adds to the error of any difference between the runs, and can by itself fail a check.", "By an estimate from runs of rigid layers, the crystal would gain 2.6 meV/Å² by sliding its layers to another stacking.", "The shortest contact between the crystal's layers is La–La, which may be partly a chemical bond, unlike those in the van der Waals crystals of our tests."]}, "run_times": {"this_property": ["r²SCAN+rVV10 single point, 15 runs (7 atoms, 980 k-points): 9 to 30 s each on 16 vCPUs, summing to 5.2 min.", "r²SCAN+rVV10 single point, 4 runs (7 atoms, 196 k-points, cell with vacuum): from 14 s to 45 s (spin-polarised) on 4 vCPUs (AMD EPYC), summing to 1.8 min.", "r²SCAN+rVV10 relaxation in a fixed cell, 3 runs (7 atoms, 196 k-points, cell with vacuum): from 24 s (4 steps) to 31 s (6 steps) on 16 vCPUs (AMD EPYC), summing to 84 s.", "r²SCAN+rVV10 single point with band energies (7 atoms, 196 k-points, bands at 121 k-points, cell with vacuum): 15 s on 16 vCPUs (AMD EPYC).", "Together these used 1.9 vCPU-hours."]}}